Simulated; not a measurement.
{"formula": "Ba3Au4Bi4", "space_group": "Immm", "property": "plasma frequency and Fermi velocity", "method": {"name": "r²SCAN+rVV10", "program": "The DFT code and BoltzTraP2 26.3.1", "known_error": "In our tests on 28 metals, its plasma frequencies missed the measured ones by 13% in the median and were mostly too high, most of all in the magnets Fe and FeSn, at 1.7 and 2.6 times the measured."}, "notes": ["BoltzTraP2 interpolated the bands from 2154 irreducible k-points. The sums over the Fermi surface are at 300 K, without spin–orbit coupling. The plasma frequency is Drude's, unscreened. All electrons are taken to have one mean free path λ, which isn't calculated. Correlations that make electrons heavier are left out."], "values": {"plasma_frequency_eV": 2.07, "rms_fermi_velocity_1e5_m_per_s": 4.92, "resistivity_times_mean_free_path_1e-16_ohm_m2": 60.1, "lowest_plasma_frequency_eV": 1.26, "highest_plasma_frequency_eV": 2.49, "resistivity_times_mean_free_path_along_best_axis_1e-16_ohm_m2": 42.3, "resistivity_times_mean_free_path_along_worst_axis_1e-16_ohm_m2": 143}, "structure": {"cell": {"a": 4.879, "b": 4.978, "c": 28.219}, "sites": [["Ba", "2a", 0, 0, 0], ["Ba", "4j", 0.5, 0, 0.345], ["Au", "4i", 0, 0, 0.2527], ["Au", "4j", 0.5, 0, 0.0982], ["Bi", "4i", 0, 0, 0.4456], ["Bi", "4j", 0.5, 0, 0.1966]], "relaxed_in": "r²SCAN+rVV10", "starting_structure": "a calculated one from the Alexandria database"}, "ground_state": {"method": "r²SCAN+rVV10", "program": "dft", "energy_above_hull_meV_per_atom": 73, "magnetic_order": "none"}, "notes_on_the_results": {"notes": ["The plasma frequency is 2.49 eV along a, 2.26 along b and 1.26 along c, with a root mean square of 2.07. On their own k-mesh, these sums have 0.21 states per eV and atom at the Fermi level.", "The resistivity times λ is 42.3 × 10⁻¹⁶ Ω m² along a, 51.9 along b and 143 along c, with a harmonic mean of 60.1.", "The remaining notes are on the crystal's structure and ground state.", "Spin–orbit coupling takes the ground state's density of states at the Fermi level from 0.22 to 0.28 per eV per atom."]}, "run_times": {"this_property": ["r²SCAN+rVV10 single point with band energies, 10 runs (11 atoms, 128 k-points): from 15 s (bands at 57 k-points) to 80 s (bands at 1,077 k-points) on 16 vCPUs (AMD EPYC), summing to 6.8 min.", "BoltzTraP2, band interpolation and Boltzmann transport, 5 runs (11 atoms, 5 bands): from 3 s (57 irreducible k-points) to 28 s (2,154 irreducible k-points) on 4 vCPUs (AMD EPYC), summing to 41 s.", "Together these used 1.8 vCPU-hours."]}}